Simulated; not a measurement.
{"formula": "AlN", "space_group": "F-43m", "property": "relaxed structure and ground state", "method": {"name": "optB86b-vdW", "program": "VASP 6.6.1", "in_general": "The crystal is relaxed with density functional theory in VASP, a plane-wave PAW code, using optB86b-vdW, a nonlocal van der Waals functional, with spin. DFT starts from a learned potential's guess (PET-MAD or PET-OMat) where that lies near the starting structure, and from the starting structure too where the guess goes far. A few collinear magnetic orders are tried wherever a moment survives, and the relaxation keeps the starting symmetry unless such an order lowers it. All this is at 0 K, for perfectly ordered crystals, without zero-point energy, spin–orbit coupling or a Hubbard U. VASP gives the energies, forces and stresses, and our own optimiser moves the atoms and the cell, with the stress corrected for the finite cutoff."}, "structure": {"cell": {"a": 4.39}, "sites": [["Al", "4a", 0, 0, 0], ["N", "4c", 0.25, 0.25, 0.25]], "relaxed_in": "optB86b-vdW", "starting_structure": "a calculated one from the Materials Cloud three-dimensional crystals database, as copied in the data set Massive Atomic Diversity", "before_relaxation": {"space_group": "F-43m", "cell": {"a": 4.378}, "sites": [["Al", "4a", 0, 0, 0], ["N", "4c", 0.25, 0.25, 0.25]]}}, "values": {"volume_Å3_per_atom": 10.58, "density_g_per_cm3": 3.22, "formation_energy_eV_per_atom": -1.557, "band_gap_eV": 3.34, "least_direct_gap_eV": 4.14, "magnetic_order": "none"}, "notes_on_the_results": {"notes": ["Relaxed AlN: space group F-43m, 2 atoms in the primitive cell, 10.58 Å³ per atom, 3.22 g/cm³", "Neighbours: Al has 4 N at 1.90 Å [AlN₄ tetrahedron]. N has 4 Al at 1.90 Å. The shortest Al–Al distance is 3.10 Å.", "Formation energy: −1.557 eV per atom, from fcc Al (space group Fm-3m) and N₂ molecules.", "Magnetism: no moments survive from a start with parallel spins.", "Band gap (optB86b-vdW): 3.34 eV, indirect, from Γ to X. The least direct gap is 4.14 eV, at Γ."]}, "run_times": {"this_calculation": ["VASP, optB86b-vdW single point, 2 runs (2 atoms): 11 s (6×6×6 k-mesh, spin-polarised, light settings) and 13 s (10×10×10 k-mesh) on 16 vCPUs.", "The learned potential PET-OMat, finite-difference Hessian to precondition DFT's relaxation (2 atoms): 8 s on 4 vCPUs (AMD EPYC).", "VASP, optB86b-vdW relaxation (2 atoms, 6×6×6 k-mesh, 3 steps): 14 s on 16 vCPUs (Intel Xeon).", "VASP, optB86b-vdW single point with band energies (2 atoms, 432 k-points, bands at 120 k-points): 18 s on 16 vCPUs (AMD EPYC).", "Together these used 15 vCPU-minutes."]}}